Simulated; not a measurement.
{"series": "Ni on Ta's site in different crystals", "what_changes": "the host, in order of its band gap", "about": "These values are gathered from the members' own records, and the series may have further members that aren't given here. A pair of members is compared in the methods that have both. The methods disagree on it if two put it in opposite orders, each by more than any stated margin, and it's otherwise too close to tell if one is within that margin. Signs are counted likewise. A percentage is null where the mean size is within the margin. Agreement between methods doesn't show that they're right.", "quantities": [{"quantity": "the donor level, at which it stops being positive, in eV below the conduction-band bottom", "methods_and_checks": ["Each member is one guest atom in a supercell at one k-point, corrected for the cell's size, and usually by a larger cell in r²SCAN, which in narrow gaps has four. With VASP its structures were searched for in PBEsol and relaxed in r²SCAN, with rVV10 where that is named. The hybrids HSE06 and DD-RSH-CAM, in our DFT code, start mainly from those and from each other's, and r²SCAN's levels are set against HSE06's band edges, so the three aren't independent. Spin–orbit coupling is left out. Where an element has several sites, members may be on different ones. A value that isn't settled is left out, and the members' own records have further doubts. On 104 measured levels r²SCAN was 14% of the gap off on average, which passed our mark. It missed on 3d metals on a site and in Ge. On 105 measured levels HSE06 was 13% of the gap off on average, which passed our mark. It missed on 3d metals on a site, on interstitials and in Ge. On 98 measured levels DD-RSH-CAM was 16% of the gap off on average, which passed our mark. It missed on 3d metals on a site, on interstitials, in Ge, on single acceptors, on interstitial hydrogen and on 3d metals. The tests of the method as it's run here weren't blind: the calculation, and our rules for which values count, were refined after results on those cases had been seen, though nothing was fitted to them. In earlier blind tests against measurement, all three passed our mark on hydrogen and missed it on single donors, and r²SCAN passed it on 3d metals and missed it on single acceptors. A level in the gap is never negative, so the tally of signs says nothing here."], "members": [{"member": "Ta3N5 (Cmcm)", "note": "It is (+3/−3) in r²SCAN and HSE06. It is (+2/−3) in DD-RSH-CAM.", "r²SCAN": 1.03, "HSE06": 0.98, "DD-RSH-CAM": 1.03}, {"member": "LiTaO3 (R3c)", "note": "It is (+1/−1) in r²SCAN and HSE06. It isn't settled in DD-RSH-CAM.", "r²SCAN": 4.11, "HSE06": 3.89}], "agreement": {"margin": 0.05, "all methods": {"on_each_member's_sign": {"agree": 2, "disagree": 0}, "on_each_pair's_order": {"agree": 1, "disagree": 0}}, "HSE06 against r²SCAN": {"on_each_member's_sign": {"agree": 2, "disagree": 0}, "on_each_pair's_order": {"agree": 1, "disagree": 0}, "mean_difference": -0.135, "mean_absolute_difference_as_percent_of_the_mean_size": 5.3, "mean_absolute_difference_in_changes_between_members_as_percent_of_their_mean_size": 5.5}}}, {"quantity": "the acceptor level, at which it turns negative, in eV above the valence-band top", "methods_and_checks": ["Each member is one guest atom in a supercell at one k-point, corrected for the cell's size, and usually by a larger cell in r²SCAN, which in narrow gaps has four. With VASP its structures were searched for in PBEsol and relaxed in r²SCAN, with rVV10 where that is named. The hybrids HSE06 and DD-RSH-CAM, in our DFT code, start mainly from those and from each other's, and r²SCAN's levels are set against HSE06's band edges, so the three aren't independent. Spin–orbit coupling is left out. Where an element has several sites, members may be on different ones. A value that isn't settled is left out, and the members' own records have further doubts. On 104 measured levels r²SCAN was 14% of the gap off on average, which passed our mark. It missed on 3d metals on a site and in Ge. On 105 measured levels HSE06 was 13% of the gap off on average, which passed our mark. It missed on 3d metals on a site, on interstitials and in Ge. On 98 measured levels DD-RSH-CAM was 16% of the gap off on average, which passed our mark. It missed on 3d metals on a site, on interstitials, in Ge, on single acceptors, on interstitial hydrogen and on 3d metals. The tests of the method as it's run here weren't blind: the calculation, and our rules for which values count, were refined after results on those cases had been seen, though nothing was fitted to them. In earlier blind tests against measurement, all three passed our mark on hydrogen and missed it on single donors, and r²SCAN passed it on 3d metals and missed it on single acceptors. A level in the gap is never negative, so the tally of signs says nothing here."], "members": [{"member": "Ta3N5 (Cmcm)", "note": "It is (+3/−3) in r²SCAN and HSE06. It is (+2/−3) in DD-RSH-CAM.", "r²SCAN": 1.24, "HSE06": 1.29, "DD-RSH-CAM": 1.28}, {"member": "LiTaO3 (R3c)", "note": "It is (+1/−1) in r²SCAN and HSE06. It isn't settled in DD-RSH-CAM.", "r²SCAN": 1.33, "HSE06": 1.53}], "agreement": {"margin": 0.05, "all methods": {"on_each_member's_sign": {"agree": 2, "disagree": 0}, "on_each_pair's_order": {"agree": 1, "disagree": 0}}, "HSE06 against r²SCAN": {"on_each_member's_sign": {"agree": 2, "disagree": 0}, "on_each_pair's_order": {"agree": 1, "disagree": 0}, "mean_difference": 0.125, "mean_absolute_difference_as_percent_of_the_mean_size": 9.7, "mean_absolute_difference_in_changes_between_members_as_percent_of_their_mean_size": 166.7}}}]}